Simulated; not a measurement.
{"formula": "ErCl3", "space_group": "C2/m", "property": "relaxed structure and ground state", "method": {"name": "revPBE+D3", "program": "our DFT code", "in_general": "The crystal is relaxed with density functional theory in our DFT code, a plane-wave PAW code, using revPBE+D3, with spin. That is revPBE, a GGA functional, with the D3(BJ) correction for dispersion forces. DFT starts from a learned potential's guess (PET-MAD or PET-OMat) where that lies near the starting structure, and from the starting structure too where the guess goes far. A few collinear magnetic orders are tried wherever a moment survives, and the relaxation keeps the starting symmetry unless such an order lowers it. All this is at 0 K, for perfectly ordered crystals, without zero-point energy, spin–orbit coupling or a Hubbard U.", "caveats": ["Holding 4f in the core can leave false steps in formation energy against La and Lu, which keep it in the valence. We haven't measured them in revPBE+D3. A frozen 4f shell overstates the lanthanides' contraction. In our r²SCAN tests against measured cells, insulators' volumes were typically 2% too large with Pr or Nd and 1 to 2% too small with Dy to Tm, against 0.5% too large with Y, La or Lu.", "Our PAW files hold the 4f electrons of Er in the core, as those of a trivalent ion, so its 4f moments and levels are left out unless a method treats that shell by name."]}, "notes": ["Er is calculated as trivalent, with its 4f electrons held in the core, so their moment and levels are left out. Its PAW file is pslibrary's, regenerated by Quantum ESPRESSO 7.5's atomic code with an added f projector that was set by agreement with VASP.", "Holding 4f in the core can leave false steps in formation energy against La and Lu, which keep it in the valence. We haven't measured them in revPBE+D3. A frozen 4f shell overstates the lanthanides' contraction. In our r²SCAN tests against measured cells, insulators' volumes were typically 2% too large with Pr or Nd and 1 to 2% too small with Dy to Tm, against 0.5% too large with Y, La or Lu."], "values": {"volume_Å3_per_atom": 28.95, "density_g_per_cm3": 3.92, "formation_energy_eV_per_atom": -2.429, "band_gap_eV": 4.72, "least_direct_gap_eV": 4.8, "magnetic_order_without_4f_moments": "none"}, "structure": {"cell": {"a": 6.748, "b": 11.651, "c": 6.306, "beta": 110.91}, "sites": [["Er", "4g", 0, 0.1663, 0], ["Cl", "4i", 0.2259, 0, 0.2527], ["Cl", "8j", 0.2428, 0.1756, 0.7552]], "relaxed_in": "revPBE+D3", "starting_structure": "a measured one from the Crystallography Open Database", "before_relaxation": {"space_group": "C2/m", "cell": {"a": 6.804, "b": 11.746, "c": 6.319, "beta": 110.85}, "sites": [["Er", "4g", 0, 0.1662, 0], ["Cl", "4i", 0.2199, 0, 0.2475], ["Cl", "8j", 0.2411, 0.1776, 0.7537]]}}, "measured": ["Measured at an unlisted temperature: a = 6.804 Å, b = 11.746 Å, c = 6.319 Å and β = 110.85° (European Physical Journal B, 2000; COD 6000034). The relaxed volume is 1.9% smaller. In the measured cell, the relaxed fractional coordinates put every atom within 0.05 Å of its measured place."], "notes_on_the_results": {"notes": ["Relaxed ErCl₃: space group C2/m, 8 atoms in the primitive cell, 28.95 Å³ per atom, 3.92 g/cm³", "Neighbours: Er has 6 Cl at 2.62 Å [ErCl₆ octahedron, angles 84 to 93°]. Cl1 has 2 Er at 2.62 Å (95° apart). Cl2 has 2 Er at 2.62 Å (96° apart). The shortest Er–Er distance is 3.87 Å.", "The strongest bonds, judged by their lengths, form layers, and the shortest contact between those is Cl–Cl at 3.68 Å.", "DFT ends in this structure both from the starting structure and from a learned potential's guess.", "Formation energy: −2.429 eV per atom, from hcp Er (space group P6_3/mmc) and Cl₂ molecules.", "Magnetism: no moments survive from a start with parallel spins. Er's 4f moment is left out, since its 4f electrons are held in the core.", "Band gap (revPBE+D3): 4.72 eV, indirect, from Γ to the zone-boundary point k = (0, 1, 0). The least direct gap is 4.80 eV, at the zone-boundary point k = (0, 1, 0). Here k is in the reciprocal axes of the conventional cell."]}, "run_times": {"this_calculation": ["Our DFT code, revPBE+D3 single point, 2 runs (8 atoms, spin-polarised): 4 s (36 k-points) and 5 s (32 k-points) on 4 vCPUs (AMD EPYC).", "Our DFT code, revPBE+D3 relaxation, 4 runs (8 atoms): from 4 s (36 k-points, 2 steps) to 18 s (32 k-points, 10 steps) on 4 vCPUs (AMD EPYC), summing to 36 s.", "Our DFT code, revPBE+D3 relaxation (8 atoms, 180 k-points, 2 steps): 6 s on 16 vCPUs (Intel Xeon).", "Our DFT code, revPBE+D3 single point with band energies, 2 runs (8 atoms, 36 k-points): 2 s (bands at 10 k-points) and 6 s (bands at 97 k-points) on 4 vCPUs (AMD EPYC).", "s-dftd3, D3 dispersion energies at several volumes (8 atoms): 1 s on 4 vCPUs (Intel Xeon).", "Together these used 5.2 vCPU-minutes."]}}